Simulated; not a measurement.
{"formula": "SrIn4Sn", "space_group": "P6/mmm", "property": "Mössbauer parameters", "of": {"nucleus": "119Sn"}, "method": {"name": "r²SCAN", "program": "dft", "known_error": "In our tests its isomer shifts missed 27 measured ones by 0.12 mm/s on average, and its splittings were typically a quarter off, and too large for tin(II)."}, "notes": ["The parameters are for atoms at rest. Velocities are for the γ ray of 23.87 keV. The splitting has the sign of eQVzz, for the excited level's tabulated quadrupole moment Q of −132 mb (Stone, IAEA, INDC(NDS)-0833, 2021).", "The isomer shift is against CaSnO₃ or SnO₂, from the density at the nucleus by a straight line that is fitted to the measured shifts of 27 sites. How well it ranks similar crystals hasn't been tested.", "Spin–orbit coupling is left out, which can move the gradients at and beside In and Sn. In our tests it moved some heavy elements' by next to nothing, and Bi's in Bi₂Se₃ by over half.", "The remaining notes are on the crystal's structure and ground state.", "r²SCAN puts grey tin, the reference for Sn, about 0.1 eV per atom too far below white tin, the metal (against the real difference in Mehl et al., arXiv:2010.07168). So a metal's formation energy can be about 0.1 eV too high for each Sn atom, as our fit to measured intermetallics also finds, with a wide scatter. That changes its energy above the hull only where elemental Sn is a competing phase."], "values": {"sites": {"Sn": {"isomer_shift_mm_per_s": 2.83, "quadrupole_splitting_mm_per_s": 0.94, "Vzz_1e21_V_per_m2": -11.3, "asymmetry": 0, "Vzz_axis": "along c (towards a neighbouring Sr)"}}}, "structure": {"cell": {"a": 5.211, "c": 7.099}, "sites": [["Sr", "1a", 0, 0, 0], ["In", "4h", "1/3", "2/3", 0.2741], ["Sn", "1b", 0, 0, 0.5]], "relaxed_in": "r²SCAN", "starting_structure": "a calculated one from the Alexandria database"}, "ground_state": {"method": "r²SCAN", "program": "dft", "energy_above_hull_meV_per_atom": 63, "magnetic_order": "none"}, "notes_on_the_results": {"notes": ["By Löwdin's projections, Sn's valence shell holds 1.56 s and 2.23 p electrons, of which the p orbital along the axis of Vzz holds 0.84 electrons, and the two across it 0.69 each on average. These counts move charge from anions to cations, so they compare only between sites with like neighbours, and to about 0.03 electron. In our tests an imbalance of under 0.2 electron followed the gradient poorly. In a few test crystals an s electron was worth about +3.6 mm/s of shift, and a p electron −0.4."]}, "run_times": {"this_property": ["r²SCAN single point with electric field gradients (6 atoms, 3,072 k-points): 9 s on 16 vCPUs (AMD EPYC).", "r²SCAN single point with electric field gradients (6 atoms, 1,296 k-points): 12 s on 4 vCPUs (AMD EPYC).", "r²SCAN single point (6 atoms, 700 k-points): 12 s on 4 vCPUs (AMD EPYC).", "Together these used 4.0 vCPU-minutes."]}}